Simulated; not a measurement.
{"formula": "Ga7AlAs8", "space_group": "F-43m", "property": "a dopant's or impurity's charge states, levels and formation energy", "of": {"defect": "Re on Ga's site", "site": ["Ga", "4a", 0, 0, 0]}, "series": ["Guests on Ga's site in Ga7AlAs8 (F-43m)", "Re on Ga's site in different crystals"], "results": {"r²SCAN": {"method": {"name": "r²SCAN supercell at one k-point, searched from several starting structures in PBEsol, corrected for its size, and set against HSE06's band edges, with the energies of the states that are stable or nearly so from a larger supercell of 128 atoms at four k-points", "program": "VASP 6.6.1 for the supercells and the alignment of the band edges, and our DFT code for the host's permittivities, gap in HSE06 and competing phases, with our own scripts for the search, the relaxations and the size correction", "known_error": "As it's run here, against 33 measured levels of 4d and 5d metals on a site (21 in Si or Ge), this method was 0.18 eV off on average, or 14% of the gap (35% at worst), and mostly too high, where guessing mid-gap is 26% off. Any that it didn't find in the gap (5) count as at its edge. That passed our mark. The tests of the method as it's run here weren't blind: the calculation, and our rules for which values count, were refined after results on those cases had been seen, though nothing was fitted to them. Formation energies were checked only for 8 interstitial 3d metals in Si, and were 0.43 eV (16%) from measured ones on average, and mostly too low.", "formation_energies": "They are VASP's, all raised by 0.03 eV, which is our DFT code's difference from it on single points at a charge of 0, each with its own elements. That is because VASP's PAW files here are lighter."}, "values": {"host_band_gap_in_HSE06_eV": 1.48, "stable_charges": [2, 1, 0], "transition_levels": [{"charges": "+2/+1", "above_valence_band_eV": 0.0, "below_conduction_band_eV": 1.48}, {"charges": "+1/0", "above_valence_band_eV": 0.33, "below_conduction_band_eV": 1.16}], "formation_energy_with_fermi_level_at_valence_band_top_eV": {"+2": 2.03, "+1": 2.03, "0": 2.36, "-1": 3.86}, "formation_energy_with_fermi_level_in_mid_gap_eV": 2.36, "growth_for_these_energies": {"favours_the_defect": "most", "chemical_potentials_from_elements_at_0_K_eV": {"Re": 0.0, "Ga": -0.75}, "in_equilibrium_with": ["elemental Re", "solid Re₆As₁₃ (structure by analogy)", "solid GaAs from the Materials Project"]}, "unpaired_electrons": {"+2": 2, "+1": 1, "0": 0}, "capture_of_a_carrier": {"check_of_the_relaxation_energy": {"method": "r²SCAN in VASP, on its own structures, corrected for each cell's size", "in_the_first_supercell_at_one_k_point_eV": 0.08, "in_128_atoms_with_four_k_points_eV": 0.08}, "charge_before": 1, "captures": "electron", "zero_phonon_line_eV": 1.16, "relaxation_energy_eV": 0.08, "mean_phonon_energy_meV": null, "huang_rhys_factor": null, "classical_barrier_to_nonradiative_capture_eV": null, "emission_peak_if_radiative_eV": 1.07, "emission_width_at_300_K_eV": 0.15}}, "bader_charges": {"method": "Bader's partition of r²SCAN's density in our DFT code, on VASP's structures and spins, in units of e. They are usually much smaller than formal charges.", "by_the_cell's_charge": {"+2": {"guest": 0.54, "atom_that_it_replaces": 0.77, "nearest_neighbours": [{"element": "As", "count": 4, "mean_charge": -0.6, "in_the_perfect_crystal": -0.77}]}, "+1": {"guest": 0.48, "atom_that_it_replaces": 0.77, "nearest_neighbours": [{"element": "As", "count": 4, "mean_charge": -0.62, "in_the_perfect_crystal": -0.77}]}, "0": {"guest": 0.41, "atom_that_it_replaces": 0.77, "nearest_neighbours": [{"element": "As", "count": 4, "mean_charge": -0.64, "in_the_perfect_crystal": -0.77}]}}}, "second_code": {"method": "Our DFT code repeated the stable states in r²SCAN as single points on VASP's structures and spins, with its own PAW files and its own energies of the elements. It then searched each for a lower electronic state, with the spin free and the atoms held. The structures, the band edges, any change in a larger supercell and any hydrogen-like estimate are taken from the first calculation, so those aren't checked.", "levels_above_valence_band": {"(+2/+1)": {"VASP_eV": 0.0, "dft_eV": 0.01, "difference_as_percent_of_the_gap": 0.7}, "(+1/0)": {"VASP_eV": 0.33, "dft_eV": 0.35, "difference_as_percent_of_the_gap": 1.2}}, "formation_energy_from_the_elements_in_mid_gap": {"VASP_eV": 3.07, "dft_eV": 3.1, "difference_as_percent": 1.0}, "search_by_charge": {"+2": "It found no state more than 0.05 eV lower.", "+1": "It found no state more than 0.05 eV lower.", "0": "It found no state more than 0.05 eV lower."}}, "g0w0": {"method": "Our DFT code ran G₀W₀ from r²SCAN, without spin–orbit coupling, on the host's own cell, with a k-mesh of 2×2×2, and on the defect's closed shells, with the supercell's 64 sites and one k-point. A closed shell's quasiparticle gives the level with the atoms held, and our own code corrects that for the cell's size, taking its charge as a point. VASP's energy of the relaxation that follows is added where an electron leaves, and subtracted where one arrives. A level that takes several electrons at once is the mean of its steps. These levels weren't converged in the cell's size or checked against measurements, and a d or f level can depend strongly on the functional from which G₀W₀ starts.", "host's_gap_eV": 1.55, "levels": {"(+1/0)": {"r²SCAN's_level_as_percent_of_HSE06's_gap": 22, "G₀W₀'s_level_above_its_valence_band_eV": 0.4, "as_percent_of_its_gap": 26, "steps": [{"from_charge": 0, "to_charge": 1, "G₀W₀'s_level_with_the_atoms_held_eV": 0.38, "r²SCAN's_relaxation_energy_eV": 0.05, "change_in_a_larger_supercell_eV": -0.02}]}}}}, "HSE06": {"method": {"name": "HSE06 supercell at one k-point, with the atoms relaxed from where r²SCAN left them after a search in PBEsol, and corrected for its size, with r²SCAN's changes of energy in a larger supercell of 128 atoms at four k-points", "program": "Our DFT code, after the semilocal runs in VASP 6.6.1, with our own scripts for the search, the relaxations and the size correction", "known_error": "As it's run here, against 33 measured levels of 4d and 5d metals on a site (21 in Si or Ge), this method was 0.12 eV off on average, or 10% of the gap (32% at worst), and mostly too high, where guessing mid-gap is 26% off. Any that it didn't find in the gap (6) count as at its edge. That passed our mark. The tests of the method as it's run here weren't blind: the calculation, and our rules for which values count, were refined after results on those cases had been seen, though nothing was fitted to them."}, "values": {"host_band_gap_eV": 1.48, "stable_charges": [1, 0], "transition_levels": [{"charges": "+1/0", "above_valence_band_eV": 0.31, "below_conduction_band_eV": 1.17}], "capture_of_a_carrier": {"check_of_the_relaxation_energy": {"method": "r²SCAN in VASP, on its own structures, corrected for each cell's size", "in_the_first_supercell_at_one_k_point_eV": 0.08, "in_128_atoms_with_four_k_points_eV": 0.08}, "charge_before": 1, "captures": "electron", "zero_phonon_line_eV": 1.17, "relaxation_energy_eV": 0.07, "mean_phonon_energy_meV": null, "huang_rhys_factor": null, "classical_barrier_to_nonradiative_capture_eV": null, "emission_peak_if_radiative_eV": 1.1, "emission_width_at_300_K_eV": 0.14}}}, "DD-RSH-CAM": {"method": {"name": "DD-RSH-CAM supercell at one k-point, with the atoms relaxed from where r²SCAN left them after a search in PBEsol, and corrected for its size, with r²SCAN's changes of energy in a larger supercell of 128 atoms at four k-points", "program": "Our DFT code, after the semilocal runs in VASP 6.6.1, with our own scripts for the search, the relaxations and the size correction", "known_error": "As it's run here, against 31 measured levels of 4d and 5d metals on a site (21 in Si or Ge), this method was 0.17 eV off on average, or 13% of the gap (32% at worst), and mostly too high, where guessing mid-gap is 25% off. Any that it didn't find in the gap (6) count as at its edge. That passed our mark. It gave no value for 2 more. The tests of the method as it's run here weren't blind: the calculation, and our rules for which values count, were refined after results on those cases had been seen, though nothing was fitted to them."}, "values": {"host_band_gap_eV": 1.71, "stable_charges": [1, 0, -1], "transition_levels": [{"charges": "+1/0", "above_valence_band_eV": 0.35, "below_conduction_band_eV": 1.36}, {"charges": "0/-1", "above_valence_band_eV": 1.62, "below_conduction_band_eV": 0.09}], "capture_of_a_carrier": {"check_of_the_relaxation_energy": {"method": "r²SCAN in VASP, on its own structures, corrected for each cell's size", "in_the_first_supercell_at_one_k_point_eV": 0.08, "in_128_atoms_with_four_k_points_eV": 0.08}, "charge_before": 1, "captures": "electron", "zero_phonon_line_eV": 1.36, "relaxation_energy_eV": 0.06, "mean_phonon_energy_meV": null, "huang_rhys_factor": null, "classical_barrier_to_nonradiative_capture_eV": null, "emission_peak_if_radiative_eV": 1.3, "emission_width_at_300_K_eV": 0.13}}}}, "agreement": "The functionals r²SCAN, HSE06 and DD-RSH-CAM agree that this defect can turn positive (a donor level), but not on whether it can also turn negative (an acceptor level): in r²SCAN it is stable at a charge of +2, +1 and 0; in HSE06 at +1 and 0; in DD-RSH-CAM at +1, 0 and −1. A level counts here however deep it is, and needn't dope the crystal. The one level that can be compared is (+1/0): r²SCAN, HSE06 and DD-RSH-CAM put it 22%, 21% and 20% of the way up their gaps, and differ by 2% of the gap. These results aren't independent: the hybrids start from r²SCAN's structures and spins, or from each other's, and try no other charge, and r²SCAN takes HSE06's band edges.", "formation_energy_from_the_elements_in_mid_gap": {"about": "The guest comes from its element at 0 K, and any atom that it replaces returns to its own, so no compound limits their chemical potentials. The Fermi level is in the middle of HSE06's gap, and each method has its own lowest charge there. The elements have r²SCAN's structures and magnetic orders in each method, but for weak moments and moves worth under 0.05 eV, and any change that r²SCAN found in a larger supercell is added in each. Unless it's noted otherwise, the r²SCAN and rev-vdW-DF2 values are VASP's, shifted by our DFT code's difference from it on single points in r²SCAN. The HSE06 value comes from the same code and supercells as its levels, with no dispersion forces. The rev-vdW-DF2 value comes from single points in VASP on r²SCAN's structures and spins, at each charge within 0.5 eV of the lowest in r²SCAN. HSE06's and rev-vdW-DF2's formation energies haven't been checked against measurements. HSE06's value rests on elemental Re, and a hybrid is poorly suited to a metal with partly filled d bands.", "r²SCAN": {"program": "VASP, shifted towards our DFT code", "charge": 0, "energy_eV": 3.1}, "HSE06": {"program": "our DFT code", "charge": 0, "energy_eV": 3.18, "by_charge_with_fermi_level_at_valence_band_top_eV": {"+1": 2.87, "0": 3.18}}, "rev-vdW-DF2": {"program": "VASP, shifted towards our DFT code", "charge": 0, "energy_eV": 3.13}, "agreement": {"on_the_sign": "they agree", "spread_eV": 0.08, "spread_as_percent_of_the_mean_size": 3}}, "explaining_quantities": {"about": "These are for the first supercell, and the charges that came out stable, except those whose energy is only an estimate. Each functional relaxes from the last one's structure, and stops once it's predicted to gain under 8 meV more (16 in r²SCAN, after its first step), so distances may be a few hundredths of an Å off its own minimum, or still the last one's. One k-point can split bonds that should be equal, by as much as 6% for a soft centre in a narrow gap, and so a splitting of that size doesn't show a real distortion. A guest's move off its site may be false too. Orbitals are Kohn–Sham ones at the supercell's one k-point, which misses the band edges, and count from that functional's own valence-band top with no correction for the cell's charge, so they aren't transition levels. The nearest atoms needn't all be bonded.", "host_band_edges_on_r²SCAN's_structure_with_the_mean_potentials_aligned": {"r²SCAN": {"valence_band_top_eV": 0.0, "conduction_band_bottom_eV": 1.06}, "HSE06": {"valence_band_top_eV": -0.17, "conduction_band_bottom_eV": 1.31}}, "host_static_permittivity_in_r²SCAN_principal_values": [13.1, 13.1, 13.1], "r²SCAN": {"moments_and_shares": "within VASP's atomic spheres", "nearest_atoms_of_the_replaced_atom_Å": {"As": [2.45, 2.46, 2.46, 2.46]}, "by_charge": {"+2": {"nearest_atoms_Å": {"As": [2.39, 2.42, 2.41, 2.41]}, "guest_off_its_site_Å": 0.05, "largest_move_of_a_host_atom_Å": 0.12, "the_cell's_moment_μB": 2, "moment_on_the_guest_μB": 1.36, "highest_filled_orbital": {"eV": -0.34, "percent_on_the_guest": 9}, "lowest_empty_orbital": {"eV": 0.29, "percent_on_the_guest": 61}}, "+1": {"nearest_atoms_Å": {"As": [2.41, 2.41, 2.41, 2.41]}, "guest_off_its_site_Å": 0.04, "largest_move_of_a_host_atom_Å": 0.08, "the_cell's_moment_μB": 1, "moment_on_the_guest_μB": 0.72, "highest_filled_orbital": {"eV": 0.1, "percent_on_the_guest": 58}, "lowest_empty_orbital": {"eV": 0.39, "percent_on_the_guest": 63}}, "0": {"nearest_atoms_Å": {"As": [2.4, 2.4, 2.4, 2.42]}, "guest_off_its_site_Å": 0.02, "largest_move_of_a_host_atom_Å": 0.06, "the_cell's_moment_μB": 0, "highest_filled_orbital": {"eV": 0.22, "percent_on_the_guest": 61}, "lowest_empty_orbital": {"eV": 1.17, "percent_on_the_guest": 44}}}}, "HSE06": {"moments_and_shares": "Hirshfeld's and Voronoi's, in our DFT code", "nearest_atoms_of_the_replaced_atom_Å": {"As": [2.45, 2.46, 2.46, 2.46]}, "by_charge": {"+1": {"nearest_atoms_Å": {"As": [2.4, 2.4, 2.4, 2.4]}, "guest_off_its_site_Å": 0.03, "largest_move_of_a_host_atom_Å": 0.08, "the_cell's_moment_μB": 1, "moment_on_the_guest_μB": 0.73, "highest_filled_orbital": {"eV": -0.08, "percent_on_the_guest": 34}, "lowest_empty_orbital": {"eV": 0.86, "percent_on_the_guest": 49}}, "0": {"nearest_atoms_Å": {"As": [2.39, 2.39, 2.39, 2.4]}, "guest_off_its_site_Å": 0.0, "largest_move_of_a_host_atom_Å": 0.07, "the_cell's_moment_μB": 0, "highest_filled_orbital": {"eV": 0.06, "percent_on_the_guest": 40}, "lowest_empty_orbital": {"eV": 1.55, "percent_on_the_guest": 30}}}}, "DD-RSH-CAM": {"moments_and_shares": "Hirshfeld's and Voronoi's, in our DFT code", "nearest_atoms_of_the_replaced_atom_Å": {"As": [2.46, 2.46, 2.46, 2.46]}, "by_charge": {"+1": {"nearest_atoms_Å": {"As": [2.39, 2.39, 2.39, 2.39]}, "guest_off_its_site_Å": 0.03, "largest_move_of_a_host_atom_Å": 0.1, "the_cell's_moment_μB": 1, "moment_on_the_guest_μB": 0.77, "highest_filled_orbital": {"eV": -0.09, "percent_on_the_guest": 32}, "lowest_empty_orbital": {"eV": 0.96, "percent_on_the_guest": 47}}, "0": {"nearest_atoms_Å": {"As": [2.39, 2.39, 2.39, 2.4]}, "guest_off_its_site_Å": 0.02, "largest_move_of_a_host_atom_Å": 0.08, "the_cell's_moment_μB": 0, "highest_filled_orbital": {"eV": 0.02, "percent_on_the_guest": 37}, "lowest_empty_orbital": {"eV": 1.68, "percent_on_the_guest": 30}}, "-1": {"nearest_atoms_Å": {"As": [2.38, 2.38, 2.38, 2.42]}, "guest_off_its_site_Å": 0.09, "largest_move_of_a_host_atom_Å": 0.12, "the_cell's_moment_μB": 1, "moment_on_the_guest_μB": 0.53, "highest_filled_orbital": {"eV": 0.91, "percent_on_the_guest": 33}, "lowest_empty_orbital": {"eV": 1.96, "percent_on_the_guest": 20}}}}}, "structure": {"host": {"relaxed_in": "r²SCAN", "relaxed_by": "our DFT code", "cell": {"a": 11.34}, "sites": [["Ga", "4a", 0, 0, 0], ["Ga", "24g", 0.0002, 0.25, 0.25], ["Al", "4b", 0.5, 0.5, 0.5], ["As", "16e", 0.3751, 0.3751, 0.3751], ["As", "16e", 0.875, 0.875, 0.875]], "starting_structure": "an ordered model of a disordered alloy, made by putting other elements into a structure from the Materials Project or the Crystallography Open Database and relaxing it with the learned potential PET-OMat"}, "defect_in_r²SCAN": {"supercell_vectors_Å": [[0.0, 11.34, 0.0], [-11.34, 0.0, 0.0], [0.0, 0.0, 11.34]], "the_16_nearest_atoms_from_the_guest_by_charge_Å": {"+2": [["As", 1.38, 1.38, -1.38], ["As", -1.37, -1.37, -1.45], ["As", -1.36, 1.45, 1.37], ["As", 1.45, -1.36, 1.37], ["Ga", -2.82, -2.82, 0.01], ["Ga", -2.82, 0.0, 2.82], ["Ga", 0.0, -2.82, 2.82], ["Ga", 0.09, -2.83, -2.89], ["Ga", -2.83, 0.09, -2.89], ["Ga", 2.89, -2.83, -0.09], ["Ga", -2.83, 2.89, -0.09], ["Ga", 0.09, 2.89, 2.83], ["Ga", 2.89, 0.09, 2.83], ["Ga", 2.89, -0.02, -2.89], ["Ga", -0.02, 2.89, -2.89], ["Ga", 2.89, 2.89, 0.02]], "+1": [["As", 1.41, -1.37, 1.39], ["As", 1.37, 1.41, -1.39], ["As", -1.38, -1.36, -1.43], ["As", -1.37, 1.45, 1.36], ["Ga", -2.83, 0.01, 2.82], ["Ga", -2.83, -2.82, 0.0], ["Ga", -0.01, -2.82, 2.83], ["Ga", 2.86, -2.82, -0.06], ["Ga", 0.04, -2.82, -2.87], ["Ga", 2.86, 0.07, 2.83], ["Ga", 0.04, 2.88, 2.83], ["Ga", -2.84, 0.08, -2.88], ["Ga", -2.84, 2.88, -0.07], ["Ga", 2.86, 0.01, -2.87], ["Ga", 2.86, 2.88, 0.0], ["Ga", -0.01, 2.88, -2.87]], "0": [["As", -1.38, -1.38, -1.4], ["As", -1.37, 1.41, 1.38], ["As", 1.41, -1.37, 1.38], ["As", 1.4, 1.4, -1.39], ["Ga", -2.82, -2.83, 0.0], ["Ga", -2.82, 0.01, 2.83], ["Ga", 0.01, -2.83, 2.83], ["Ga", -2.83, 0.03, -2.85], ["Ga", 0.03, -2.83, -2.85], ["Ga", -2.82, 2.85, -0.03], ["Ga", 2.85, -2.83, -0.03], ["Ga", 0.03, 2.85, 2.83], ["Ga", 2.85, 0.03, 2.83], ["Ga", 0.01, 2.85, -2.85], ["Ga", 2.85, 0.01, -2.85], ["Ga", 2.85, 2.85, 0.0]]}}}, "notes": {"on all the methods": ["Charges from +4 to −2 were calculated, in a supercell of 64 atoms whose images lie 11.3 Å apart. There, at one mean-value k-point, away from Γ, VASP relaxed 79 defect structures with PBEsol, and then, with r²SCAN, the best at each charge that the defect held. A relaxation stops, often at its first step in the second functional, once it is predicted to gain under 4 meV more in the first or 8 meV in the second (16 after its first step), and that gain is counted. One that runs out of steps may have up to 50 meV left. The size correction (after Kumagai and Oba) uses a static permittivity of 13.1. Of the structures in PBEsol, 16 began from random distortions on the reported site, at charges of +2, +1, 0 and −1. Where PBEsol left other forms near the best there, the lowest few were relaxed in r²SCAN too. That stage found no clearly lower state that is counted. Each of two sites of Ga had its own search through the charges. The numbers here are for the site Ga1, on which the defect costs least in r²SCAN, to within 0.05 eV, at a charge of 0.", "The levels on the other site are only for information, and are from r²SCAN's energies in the first supercell, counted from HSE06's valence-band top. On Ga2 it costs 0.06 eV more in mid-gap, and has (+2/+1) at 0.03 eV; (+1/0) at 0.37 eV; (0/−1) at 1.30 eV.", "Only the nearest neighbours are listed, so longer bonds may be left out.", "An element's sites are numbered in the order in which the structure lists them.", "Every value leaves out spin–orbit coupling, which in r²SCAN narrows the host's gap by 0.10 eV (10%). It is strong in the 5d shell of Re, so any level or spin that involves that shell is less sure.", "The host was relaxed with its symmetry kept. On a coarser k-mesh that both codes took, VASP's gap with the supercell's PAW files differs from our DFT code's in HSE06 by −0.015 eV (−1.0%), and in DD-RSH-CAM by −0.066 eV (−3.8%). The conduction-band bottom is set by our DFT code's gap, so depths below it from VASP's cells would change by as much against VASP's own.", "DD-RSH-CAM's share of exact exchange comes from the electronic permittivity in r²SCAN, and wasn't made self-consistent. Fitted to the screening in the random-phase approximation on r²SCAN's bands, its inverse range is 1.20 Å⁻¹.", "The search can still miss a lower structure. In 91 settled defects of a random sample, twelve further random starting structures at each charge that they held lowered the least energy at some Fermi level by over 0.1 eV in 11, in r²SCAN's first supercell. The median of those falls was 0.4 eV (17% of the gap), and the largest 1.9 eV. Counting unstable charges too, 27 of 424 states fell by over 0.1 eV. This record's values include no such further random structures.", "To scale any error here, 0.1 eV is 6.7% of this crystal's gap in HSE06. The tests and other runs of ours that the methods' notes cite mostly used earlier builds of the programs."], "on r²SCAN": ["Aligned by the mean electrostatic potential, HSE06's valence-band top lies 0.17 eV below r²SCAN's, and its conduction-band bottom 0.25 eV above r²SCAN's, whose gap is 1.06 eV with the supercell's settings. Unless it is said below, a deep level stays put while those edges move, so its depth changes by that edge's shift.", "With r²SCAN, VASP also relaxed the states that are stable or nearly so in a larger supercell, of 128 atoms whose images lie 16.0 Å apart, and corrected them likewise. That changed their energies by +0.08 eV at +2, +0.02 eV at +1, 0.00 eV at 0 and +0.22 eV at −1. In that cell they and the perfect crystal were last relaxed with four k-points in place of one, which by itself changed their energies by up to 0.11 eV. The results include those changes, while the structures and the relaxation that follows a capture are the first cell's. Any other charge takes the change of the nearest one that was repeated. Counting from the valence-band top, the first cell alone gave (+2/+1) at 0.06 eV; (+1/0) at 0.35 eV; (0/−1) at 1.29 eV.", "No negative state was found to be stable in the gap (though the crossing (0/−1) lies only 0.02 eV inside the conduction band).", "At a charge of +2, with two unpaired electrons and 74% of the atoms' spin on one Re, it has 4 As at 2.41 Å, where Ga had 4 As at 2.46 Å. At a charge of +1, with one unpaired electron and 75% of the atoms' spin on one Re, it has 4 As at 2.41 Å, where Ga had 4 As at 2.46 Å. At a charge of 0, it has 4 As at 2.41 Å, where Ga had 4 As at 2.46 Å.", "These energies put the crystal 2 meV per atom above its competing phases of other formulas, which is within the functional's error, so it is taken as level with them, which narrows the chemical potentials' range or fixes them.", "At a charge of +1 the defect can capture an electron from the conduction-band bottom, which frees 1.16 eV. The atoms then move, by 0.9 amu^½ Å in mass-weighted distance, and give 0.08 eV to phonons, so the emission peaks at 1.07 eV. They relax too little within the cell for the phonons' energy to be told from noise, but by a classical estimate the band is 0.15 eV wide at half its height at 300 K. As it came, that energy is 25 meV, for a Huang–Rhys factor of 3.3, which is only for information. The two states' parabolas cross 3.5 eV up, which is the classical barrier to capture without light. Any error in HSE06's gap passes into these energies. This isn't the light of a transition within Re's own d or f shells, which wasn't calculated. With so little relaxation the barrier can't be told from noise either. In our tests of an earlier version of this method in GaN, emission peaks were 0.15 to 0.9 eV too low, or 4 to 26% of its gap.", "Where Re has a partly filled d or f shell, its levels are less sure, since r²SCAN misplaces such a shell. That near the valence-band top, and at so high a charge, (+2/+1) may not lie in the gap at all, given the error of the correction for the cell's size.", "These numbers aren't settled, and are only for information. With the Fermi level at the valence-band top, the formation energy came out at 3.97 eV at a charge of +4 and 6.04 eV at −2.", "The level (+2/+1) lies inside r²SCAN's own valence band, and would leave the gap if it moved with that edge to HSE06's.", "The chemical potentials rest on energies at 0 K in r²SCAN, by our DFT code, of the elements, the host and any competing phases, each relaxed within its symmetry and searched for lower magnetic states in small cells. Those phases were picked from lists of known and predicted crystals by earlier calculations and learned potentials' estimates, so one may have been missed. Unmeasured cells that seem to be only the host with a little of the guest weren't counted.", "The potentials depend on a compound of which our lists have no measured structure. If it isn't really so stable, the defect would usually cost less."], "on HSE06": ["Our DFT code then relaxed the perfect cell and seven of the defect's structures in HSE06, on the same lattice. The perfect cell's atoms hardly moved. The valence-band top and the gap of 1.48 eV are HSE06's by our DFT code for the crystal's own cell, whose atoms were relaxed likewise, but on a k-mesh and with its symmetry kept. That hardly changed the gap.", "At each structure's end our DFT code searched for a lower electronic state, with the net spin free. The atoms were held in that search, so it can miss a state that is lower only once they have moved. For the states that count it found none more than 0.03 eV lower.", "With r²SCAN, VASP also relaxed the states that are stable or nearly so in a larger supercell, of 128 atoms whose images lie 16.0 Å apart, and corrected them likewise. That changed their energies by +0.08 eV at +2, +0.02 eV at +1, 0.00 eV at 0 and +0.22 eV at −1. In that cell they and the perfect crystal were last relaxed with four k-points in place of one, which by itself changed their energies by up to 0.11 eV. HSE06 wasn't run in that cell, and its energies at those charges are given the same changes. Any other charge takes the change of the nearest one that was repeated.", "As the Fermi level rises through the gap, the defect's charge goes from +1 to 0. (+1/0) lies 0.31 eV above the valence-band top and 1.17 eV below the conduction-band bottom. No negative state was found to be stable in the gap (though the crossing (0/−1) lies only 0.09 eV inside the conduction band).", "Counting from the valence-band top, the study from r²SCAN's energies, in the same gap, has (+2/+1) at 0.00 eV; (+1/0) at 0.33 eV.", "At a charge of +1, with one unpaired electron and 72% of the atoms' spin on one Re, it has 4 As at 2.40 Å, where Ga had 4 As at 2.46 Å. At a charge of 0, it has 4 As at 2.39 Å, where Ga had 4 As at 2.46 Å.", "The defect's own relaxation in HSE06 gained 0.05 eV at +4, 0.00 eV at +2, 0.01 eV at +1, 0.01 eV at 0, 0.01 eV at −1 and 0.02 eV at −2.", "At a charge of +1 the defect can capture an electron from the conduction-band bottom, which frees 1.17 eV. The atoms then move, by 1.1 amu^½ Å in mass-weighted distance, and give 0.07 eV to phonons, so the emission peaks at 1.10 eV. Of that relaxation, 0.02 eV is the correction for the cell's size, mostly for the ions' polarisation beyond it. The motion and its forces are only those within the cell. They relax too little within the cell for the phonons' energy to be told from noise, but by a classical estimate the band is 0.14 eV wide at half its height at 300 K. As it came, that energy is 26 meV, for a Huang–Rhys factor of 2.5, which is only for information. The two states' parabolas cross 4.5 eV up, which is the classical barrier to capture without light. Any error in HSE06's gap passes into these energies. This isn't the light of a transition within Re's own d or f shells, which wasn't calculated. With so little relaxation the barrier can't be told from noise either. This hybrid's light, as it's calculated here, wasn't checked against measurement.", "Where Re has a partly filled d or f shell, its levels are less sure, since its starting structures and spins come from semilocal functionals, and a hybrid too can misplace such a shell."], "on DD-RSH-CAM": ["Our DFT code then relaxed the perfect cell and seven of the defect's structures in DD-RSH-CAM, on the same lattice. The perfect cell's atoms moved by up to 0.01 Å, which gained 0.00 eV, and the defect's structures were given the same moves beforehand. The valence-band top and the gap of 1.71 eV are DD-RSH-CAM's by our DFT code for the crystal's own cell, whose atoms were relaxed likewise, but on a k-mesh and with its symmetry kept. That hardly changed the gap. DD-RSH-CAM's share of exact exchange falls from 100% at short range to 9% at long range, which is the inverse of the crystal's electronic permittivity, and is half way between at 0.4 Å.", "At each structure's end our DFT code searched for a lower electronic state, with the net spin free. The atoms were held in that search, so it can miss a state that is lower only once they have moved. At a charge of +4 it found a state 0.09 eV lower, with a net moment of 0.0 μB, which isn't counted, since a carrier is in a band or a wide orbital there, which gains too much by exchange with itself in so small a cell.", "With r²SCAN, VASP also relaxed the states that are stable or nearly so in a larger supercell, of 128 atoms whose images lie 16.0 Å apart, and corrected them likewise. That changed their energies by +0.08 eV at +2, +0.02 eV at +1, 0.00 eV at 0 and +0.22 eV at −1. In that cell they and the perfect crystal were last relaxed with four k-points in place of one, which by itself changed their energies by up to 0.11 eV. DD-RSH-CAM wasn't run in that cell, and its energies at those charges are given the same changes. Any other charge takes the change of the nearest one that was repeated.", "As the Fermi level rises through the gap, the defect's charge goes from +1 to 0, then −1. (+1/0) lies 0.35 eV above the valence-band top and 1.36 eV below the conduction-band bottom. (0/−1) lies 1.62 eV above the valence-band top and 0.09 eV below the conduction-band bottom.", "Counting from the valence-band top, the study from r²SCAN's energies, in HSE06's gap of 1.5 eV, has (+2/+1) at 0.00 eV; (+1/0) at 0.33 eV. That puts (+2/+1) 1.48 eV and (+1/0) 1.16 eV below HSE06's conduction-band bottom.", "At a charge of +1, with one unpaired electron and 75% of the atoms' spin on one Re, it has 4 As at 2.39 Å, where Ga had 4 As at 2.46 Å. At a charge of 0, it has 4 As at 2.39 Å, where Ga had 4 As at 2.46 Å. At a charge of −1, with one unpaired electron and 53% of the atoms' spin on one Re, it has 4 As at 2.38 to 2.42 Å, where Ga had 4 As at 2.46 Å.", "The defect's own relaxation in DD-RSH-CAM gained 0.03 eV at +4, 0.01 eV at +2, 0.01 eV at +1, 0.01 eV at 0, 0.01 eV at −1 and 0.03 eV at −2.", "At a charge of +1 the defect can capture an electron from the conduction-band bottom, which frees 1.36 eV. The atoms then move, by 0.9 amu^½ Å in mass-weighted distance, and give 0.06 eV to phonons, so the emission peaks at 1.30 eV. Of that relaxation, 0.02 eV is the correction for the cell's size, mostly for the ions' polarisation beyond it. The motion and its forces are only those within the cell. They relax too little within the cell for the phonons' energy to be told from noise, but by a classical estimate the band is 0.13 eV wide at half its height at 300 K. As it came, that energy is 27 meV, for a Huang–Rhys factor of 2.3, which is only for information. The two states' parabolas cross 6.7 eV up, which is the classical barrier to capture without light. Any error in DD-RSH-CAM's gap passes into these energies. This isn't the light of a transition within Re's own d or f shells, which wasn't calculated. With so little relaxation the barrier can't be told from noise either. This hybrid's light, as it's calculated here, wasn't checked against measurement.", "Where Re has a partly filled d or f shell, its levels are less sure, since its starting structures and spins come from semilocal functionals, and a hybrid too can misplace such a shell.", "The level (0/−1) lies so near the conduction-band bottom that the charge −1 may not be stable."]}, "run_times": ["HSE06 single point, with a search for lower states, in our DFT code, 2 runs (64 atoms): 146 to 681 s each on 8 vCPUs (AMD EPYC, Intel Xeon).", "HSE06 relaxation, with a search for lower states, in our DFT code, 8 runs (64 atoms): 155 to 1,393 s each on 8 vCPUs (AMD EPYC, Intel Xeon).", "HSE06 band edges of the host in our DFT code, 2 runs (16 atoms): 21 to 26 s each on 16 vCPUs (AMD EPYC).", "HSE06 relaxation of the host's own cell in our DFT code (16 atoms): 37 s on 16 vCPUs (Intel Xeon).", "DD-RSH-CAM single point, with a search for lower states, in our DFT code, 2 runs (64 atoms): 313 to 971 s each on 8 vCPUs (Intel Xeon).", "DD-RSH-CAM relaxation, with a search for lower states, in our DFT code, 8 runs (64 atoms): 610 to 2,640 s each on 8 vCPUs (AMD EPYC, Intel Xeon).", "DD-RSH-CAM band edges of the host in our DFT code, 2 runs (16 atoms): 25 to 32 s each on 16 vCPUs (AMD EPYC).", "DD-RSH-CAM relaxation of the host's own cell in our DFT code (16 atoms): 61 s on 8 vCPUs (AMD EPYC).", "HSE06 single point of a reference in our DFT code, 2 runs (2 to 4 atoms): 20 to 31 s each on 8 vCPUs (AMD EPYC).", "r²SCAN single point, with a search for lower states, in our DFT code, 4 runs (64 atoms): 136 to 380 s each on 8 vCPUs (Intel Xeon).", "r²SCAN single point of a reference in our DFT code, 2 runs (2 to 4 atoms): 3 to 13 s each on 8 vCPUs (AMD EPYC, Intel Xeon).", "G₀W₀ of the host in our DFT code (16 atoms): 22 s on 16 vCPUs (AMD EPYC).", "G₀W₀ of a doped supercell in our DFT code (64 atoms): 153 s on 16 vCPUs (Intel Xeon)."]}